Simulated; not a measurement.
{"formula": "Ba8Bi4O17", "space_group": "Cm", "property": "large polarons", "method": {"name": "r²SCAN, by Fröhlich's model and Feynman's solution of it, from the band masses, the Born charges and the vibrations at Γ", "program": "dft", "known_error": "In our tests on six simple semiconductors and halides, the electrons' coupling lay within 20% of the value that follows from measurements in five (listed by Devreese, arXiv:cond-mat/0004497) and was half of it in CuCl (whose measured phonon we took from memory), and holes, edges of d or f bands and compounds of Pb, Bi or Po weren't tested."}, "notes": ["Spin–orbit coupling is left out. Where an edge is made of the levels of Bi, other than s levels, it can change that carrier's mass severalfold, and the other values change with the mass.", "Masses are in electron masses, at the polar phonons' energy from each band edge, and α is the Fröhlich coupling. The model leaves out short-range forces, which can trap a carrier whatever its α.", "Here k is in the reciprocal vectors of the cell that is given.", "The remaining notes are on the crystal's structure and ground state.", "The gap in r²SCAN is typically 20 to 30% too narrow, by our tests."], "caution": "Some of these results are doubtful; see the notes after them.", "structure": {"cell": {"a": 19.806, "b": 8.801, "c": 6.284, "beta": 107.25}, "sites": [["Ba", "2a", 0, 0, 0], ["Ba", "2a", 0.3643, 0, 0.3025], ["Ba", "4b", 0.0205, 0.2381, 0.5123], ["Ba", "4b", 0.1906, 0.2364, 0.1719], ["Ba", "4b", 0.3287, 0.2563, 0.7841], ["Bi", "2a", 0.1789, 0, 0.654], ["Bi", "2a", 0.514, 0, 0.0137], ["Bi", "2a", 0.6747, 0, 0.6546], ["Bi", "2a", 0.8414, 0, 0.3322], ["O", "2a", 0.0905, 0, 0.7785], ["O", "2a", 0.1115, 0, 0.3263], ["O", "2a", 0.25, 0, 0.9777], ["O", "2a", 0.2663, 0, 0.5262], ["O", "2a", 0.459, 0, 0.6763], ["O", "2a", 0.5704, 0, 0.3655], ["O", "2a", 0.6081, 0, 0.94], ["O", "2a", 0.7398, 0, 0.4317], ["O", "2a", 0.7791, 0, 0.9841], ["O", "2a", 0.8899, 0, 0.6787], ["O", "2a", 0.9431, 0, 0.3055], ["O", "4b", 0.1758, 0.2428, 0.6555], ["O", "4b", 0.331, 0.2674, 0.3357], ["O", "4b", 0.4657, 0.1975, 0.0676]], "relaxed_in": "r²SCAN", "starting_structure": "a calculated one from the Alexandria database"}, "values": {"electron_frohlich_coupling": null, "electron_polaron_binding_meV": null, "electron_polaron_mass_m_e": null, "hole_frohlich_coupling": null, "hole_polaron_binding_meV": null, "hole_polaron_mass_m_e": null, "mean_longitudinal_polar_phonon_meV": null}, "ground_state": {"method": "r²SCAN", "program": "dft", "energy_above_hull_meV_per_atom": 10, "magnetic_order": "none"}, "notes_on_the_results": {"notes": ["A vibration at Γ is imaginary, at 63i cm⁻¹, so the crystal would distort. That vibration's kinetic energy is 87% O and 12% Ba.", "ε∞ is 4.99. What follows is for the undistorted crystal, and leaves out any vibration that stays imaginary with the long wave's own field. By the others, 1/ε∞ − 1/ε₀, as a mean over directions, is 0.167. The longitudinal polar modes that screen most lie between 16 and 74 meV. One mean stands for them only roughly. Of all this, only ε∞ counts as a value.", "Electrons, at the zone-boundary point k = (0, 0, 0.5): the conductivity mass is 1.4, and α uses ⟨√m⟩² = 1.7. Summed over the polar modes, α is 4.17, and with a mean phonon of 41 meV the length √(ħ/2mω) is 7.4 Å. The polaron is bound by 181 meV, and its mass is 6.4. With the band's anisotropy, the coupling is taken to add to the polaron's mass as α = 5.32 would in a round band. By direction and band, the masses run from about 0.64 to 4.6 or more, so one mass stands for them only roughly. Another valley at the zone-boundary point k = (1, 0, 0), 0.07 eV further from the gap, is left out. None of these numbers for the electrons counts as a value, since the crystal would distort.", "Holes, at the zone-boundary point k = (0, 0, 0.5): the conductivity mass is 1.1, and α uses ⟨√m⟩² = 1.3. Summed over the polar modes, α is 3.70, and with a mean phonon of 41 meV the length √(ħ/2mω) is 8.5 Å. The polaron is bound by 158 meV, and its mass is 3.2. With the band's anisotropy, the coupling is taken to add to the polaron's mass as α = 4.27 would in a round band. By direction and band, the masses run from about 0.70 to 4.4 or more, so one mass stands for them only roughly. None of these numbers for the holes counts as a value, since the crystal would distort.", "With so narrow a calculated gap, ε∞ and a light band's mass can be far off, and the polarons' values with them."]}, "run_times": {"this_property": ["r²SCAN DFPT Γ-point phonons, permittivity and Born charges with their ground state (29 atoms, 48 k-points, further k-points of its own for the field's response): 10 min on 16 vCPUs (Intel Xeon).", "r²SCAN single point with band energies, 4 runs (29 atoms, 24 k-points): from 8 s (bands at 16 k-points) to 31 s (bands at 105 k-points) on 16 vCPUs, summing to 65 s.", "Together these used 3.1 vCPU-hours."]}}